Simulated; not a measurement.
{"formula": "PbZnNiO4", "space_group": "Imma", "property": "electric field gradients and quadrupole couplings", "method": {"name": "r²SCAN+U (U = 2.4 eV on Ni)", "program": "our DFT code", "known_error": "In our tests on 74 crystals, none a known magnet or with a U, 83 quadrupole couplings lay typically 10% from the measured ones, but small ones can be far off, and in four salts with nearly degenerate d orbitals Fe's Mössbauer splittings were mostly 1.6 to 3 times too large."}, "notes": ["The gradients are for atoms at rest. Vzz is the tensor's principal value of largest size. A coupling is the size of eQVzz/h, for the isotope's tabulated quadrupole moment Q (Stone, IAEA, INDC(NDS)-0833, 2021). A site's number counts its element's sites in the structure's order.", "Spin–orbit coupling is left out, which can move the gradients at and beside Pb. In our tests it moved some heavy elements' by next to nothing, and Bi's in Bi₂Se₃ by over half.", "The gradient at Ni is less sure than the known error says. In our repeats of gradients over 0.3 × 10²¹ V/m² that passed our other checks, our DFT code's and VASP's sizes differed by over a quarter at 17 of 48 sites of Ni and 12 of 44 of Ir, against 4% of all others.", "We haven't compared a gradient at Pb with measurement, so the known error doesn't cover it.", "The gradients are those of the magnetic state, whose order, uneven filling of the orbitals or slight distortion can give a site a gradient or an asymmetry that the structure's symmetry forbids. Where it makes a site's atoms differ, the largest is given. An NQR line leaves out the hyperfine field of that order, which would split it.", "The remaining notes are on the crystal's structure and ground state.", "In our tests on oxides of divalent Mn or Ni, the gap in r²SCAN with a U was mostly too narrow, by up to 1.8 eV.", "r²SCAN+U can choose the wrong magnetic order, or give one to a crystal that really has none."], "caution": "Some of these results are doubtful; see the notes after them.", "values": {"sites": {"Pb": {"Vzz_1e21_V_per_m2": -17.9, "asymmetry": 0.48}, "Zn": {"Vzz_1e21_V_per_m2": -1.04, "asymmetry": 0.47, "Vzz_axis": "along b", "isotope": "67Zn", "quadrupole_coupling_size_MHz": 3.08, "highest_NQR_line_MHz": 0.888}, "Ni": {"Vzz_1e21_V_per_m2": 0.24, "asymmetry": 0.95, "isotope": "61Ni", "quadrupole_coupling_size_MHz": 0.956, "highest_NQR_line_MHz": 0.544}, "O1": {"Vzz_1e21_V_per_m2": -5.79, "asymmetry": 0.94, "isotope": "17O", "quadrupole_coupling_size_MHz": 3.59, "highest_NQR_line_MHz": 0.957}, "O2": {"Vzz_1e21_V_per_m2": -3.41, "asymmetry": 0.27, "isotope": "17O", "quadrupole_coupling_size_MHz": 2.11, "highest_NQR_line_MHz": 0.625}}}, "structure": {"cell": {"a": 6.086, "b": 6.424, "c": 8.646}, "sites": [["Pb", "4a", 0, 0, 0], ["Zn", "4e", 0, 0.25, 0.6363], ["Ni", "4c", 0.25, 0.25, 0.25], ["O", "8h", 0, 0.021, 0.2462], ["O", "8i", 0.2458, 0.25, 0.009]], "relaxed_in": "r²SCAN+U (U = 2.4 eV on Ni)", "starting_structure": "a calculated one from the Alexandria database"}, "ground_state": {"method": "r²SCAN+U", "program": "our DFT code", "energy_above_hull_meV_per_atom": 13, "magnetic_order": "antiferromagnetic"}, "notes_on_the_results": {"notes": ["Where the asymmetry is near 1, Vzz's sign and axis say little.", "The remaining notes are on the crystal's structure and ground state.", "The ground state's band edges weren't searched for again with spin–orbit coupling, so its gap with that may be too wide."]}, "run_times": {"this_property": ["Our DFT code, r²SCAN+U single point with electric field gradients (28 atoms, 108 k-points, spin-polarised): 35 s on 16 vCPUs (Intel Xeon)."]}}